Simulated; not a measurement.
{"formula": "PdAs2O6", "space_group": "Pmna", "property": "dielectric response", "method": {"name": "r²SCAN perturbation theory, at 0 K", "program": "dft", "known_error": "In our tests against measurements, in r²SCAN, electronic permittivities under 5, in transition metals' compounds, were typically 10% off (4 crystals), and static ones under 20 were 4% off (85, mostly measured at room temperature)."}, "notes": ["The indices and the reflectance, at normal incidence, hold well below the gap and above the vibrations, and the polarisability is by Clausius and Mossotti's relation. A single permittivity is a mean over directions, and the single index and the reflectance follow from the mean electronic permittivity. The principal indices are listed lowest first, and the birefringence is their spread.", "Tensors have x along a and y in the plane of a and b, and a Born tensor is that of the atom at its site's listed position, with a row for each direction of the field. An element's sites are numbered in the structure's order.", "The listed frequencies are harmonic, at Γ and transverse, with each degenerate set given once. Stability away from Γ wasn't calculated.", "The remaining notes are on the crystal's structure and ground state.", "In our tests on compounds of Rh, Ir, Pd, Pt or Au with oxygen or a halogen, the gap in r²SCAN was typically 30 to 50% narrower than HSE06's, which may itself be too wide."], "values": {"static_permittivity": 5.79, "electronic_permittivity": 3.55, "ionic_permittivity": 2.24, "refractive_index": 1.88, "principal_refractive_indices": [1.707, 1.914, 2.018], "birefringence": 0.311, "reflectance_below_the_gap": 0.094, "electronic_polarisability_Å3_per_formula_unit": 14.7, "static_permittivity_tensor": [[7.23, 0, 0], [0, 5.06, 0], [0, 0, 5.07]], "electronic_permittivity_tensor": [[4.07, 0, 0], [0, 3.66, 0], [0, 0, 2.91]], "born_charges_e": [{"site": "Pd", "mean": 1.64, "tensor": [[2.45, 0, 0], [0, 1.81, -1.21], [0, -0.55, 0.68]]}, {"site": "As", "mean": 3.91, "tensor": [[4.64, 0, 0], [0, 3.59, 1.18], [0, -0.97, 3.51]]}, {"site": "O1", "mean": -1.92, "tensor": [[-2.44, 0, -1.25], [0, -1.11, 0], [-1.23, 0, -2.2]]}, {"site": "O2", "mean": -1.41, "tensor": [[-1.71, -0.88, 0.03], [-0.81, -1.69, -0.2], [0.2, 0.16, -0.83]]}], "infrared_active_frequencies_cm-1": [63, 96, 120, 207, 213, 226, 227, 235, 262, 286, 286, 330, 507, 519, 543, 589, 747, 790, 837, 859, 860], "permittivity_that_each_adds": [0.01, 0.03, 0.04, 0.11, 0.0, 0.03, 0.0, 0.18, 0.02, 0.03, 0.14, 0.54, 0.11, 0.18, 0.07, 0.05, 0.17, 0.33, 0.01, 0.01, 0.17], "other_optical_frequencies_cm-1": [32, 61, 63, 127, 140, 173, 201, 220, 245, 275, 286, 295, 307, 311, 370, 455, 460, 473, 491, 497, 537, 548, 586, 746, 844, 856, 868, 877, 878, 900], "highest_polar_longitudinal_frequency_cm-1": 923}, "structure": {"cell": {"a": 13.093, "b": 4.559, "c": 4.506}, "sites": [["Pd", "2a", 0, 0, 0], ["As", "4f", 0.1685, 0.5, 0], ["O", "4g", 0.25, 0.3227, 0.25], ["O", "8i", 0.108, 0.2452, 0.8042]], "relaxed_in": "r²SCAN", "starting_structure": "a guess, made by putting other elements into another crystal's structure, and relaxing or resizing it with learned potentials"}, "ground_state": {"method": "r²SCAN", "program": "dft", "energy_above_hull_meV_per_atom": 62, "magnetic_order": "none"}, "notes_on_the_results": {"notes": ["Of the 2.24 that the ions add to the mean permittivity, 0.54 comes from the vibration at 330 cm⁻¹ (kinetic energy 87% O and 10% As), 0.33 from that at 790 cm⁻¹ (86% O and 14% As) and 0.18 from that at 235 cm⁻¹ (41% Pd, 36% As and 23% O). The lowest vibration that adds 0.1 or more is at 207 cm⁻¹ (66% O, 18% As and 16% Pd), and adds 0.11. The polar vibrations' mean frequency, weighted by what each adds and taken over inverse squares, is 362 cm⁻¹. That leaves out those under 207 cm⁻¹, which together add only 0.08.", "The lowest optical vibration's kinetic energy is 64% As and 36% O, and the highest one's 83% O and 17% As.", "The structure's symmetry forbids piezoelectricity.", "The remaining notes are on the crystal's structure and ground state.", "The crystal lies 62 meV per atom above another structure of this formula, one from the Materials Project in space group P-31m."]}, "run_times": {"this_property": ["r²SCAN DFPT Γ-point phonons, permittivity and Born charges with their ground state (18 atoms, 50 k-points, further k-points of its own for the field's response): 62 s on 16 vCPUs (Intel Xeon)."]}}